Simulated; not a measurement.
{"step": "MoI* → Mo* + I*", "covered_by": "O*, 9 in the cell, or 8.0 a nm²", "face": "Mo(110)", "about": "Part of a network of reactions for the thermal atomic layer deposition of Mo on itself. The slab was cut from the crystal at rev-vdW-DF2's lattice (a = 3.149 Å), and is 6.7 Å thick, with its lowest 50% of atoms held. In rev-vdW-DF2's tests of this slab with Cl, CO and an adatom, a finer k-mesh than the energies' moved an energy of adsorption by up to 0.03 eV (1.5%), a wider cell (where the site was the same) by 0.02 eV (0.8%), and more held layers by 0.02 eV (0.9%), where the percentages are of those energies' mean size. ", "method": "Plane-wave PAW DFT in our DFT code. rev-vdW-DF2 made the structures and vibrations, from starts that learned potentials proposed, and r²SCAN+rVV10, optB88-vdW and RPBE are single points on those structures. optB88-vdW is close kin to rev-vdW-DF2, so their agreement shows little. RPBE has no dispersion, so it binds large fragments too weakly, to the slab and to each other. A star marks what is adsorbed. Energies are electronic, with no zero-point energy unless they say so. PET-MAD ran with D3 dispersion. The slab is Mo64, with its lowest 32 atoms held, in a cell of 1.12 nm² by 22.5 Å, with a dipole correction. Its k-mesh is 2×2 shifted for structures and 3×3 for energies, which are extrapolated from a Gaussian smearing of 0.2 eV. Each energy had a search for lower electronic states. rev-vdW-DF2's also tested for a magnet, and the other methods have spin only where it found one. In a bond or a structure the slab's atoms are marked (s) and the layer's (l), and z is from the slab's highest atom under the layer alone. Atoms count as bonded within 1.22 times the sum of their covalent radii plus 0.1 Å, and hollows of different stacking aren't told apart. Wavenumbers are with the slab held still, so by the reduced mass the stretch of a bond to one of its atoms is too low, by up to about half where that atom is much the lighter. The layer is held still too, so the stretch of a heavy atom's bond to one of its light atoms can be several times too low. The layer's copies are spectators, and whatever the equation names is added to them. Every structure has that same count, which stay whole on the slab but are arranged anew, and its energy is taken against the layer alone, as its own search arranged it, which needn't be the lowest way. What is added can squeeze the spectators into the rest of a small cell, which can cost more than on a wide face at this coverage. Only a metal atom that is added, bare or in a complex, may bond to spectators, and not if one of its ligands is their like. Any other bond to one counts as another species, and so as another step. Whether such a layer would form, or last at a process's temperature, isn't tested here. Each reactant and product is at its lowest found, in a cell of its own with the whole layer.", "the_layer_alone_in_rev-vdW-DF2": {"copies_by_their_bonds": {"O to 3 Mo": 9}}, "search": "The learned potential PET-MAD began 18 scans and 40 guesses with the bonds half made, tried tops in 80 further arrangements of the spectators, and refined the lowest. DFT tried 3 of its lowest paths, and a lower one may exist. Moves between sites, of the spectators too, are taken to be faster than the step.", "known_errors": ["Against 15 barriers of small molecules on Ru, Rh, Ir and NiAl, derived from measurements (three are those of functionals that match molecular beams, one of them RPBE), the mean absolute error was 0.41 eV (46% of the mean size) in rev-vdW-DF2, 0.50 (55%) in r²SCAN+rVV10, 0.35 (39%) in optB88-vdW and 0.16 (18%) in RPBE. On average rev-vdW-DF2 put the 7 from the gas 0.56 eV (77%) too low, the 5 splittings on the surface 0.29 eV (31%) too low and the 3 recombinations 0.28 eV (22%) too high. In rev-vdW-DF2, 29 differences between them of over 0.2 eV (0.87 on average) were 58% off, and 86% had the right sign. So rev-vdW-DF2 missed our pass mark (0.2 eV and 25%, with differences under 50% off and 85% right in sign). RPBE met it. Trends between faces are barely tested. No measured case had a halogen, a precursor or a large ligand, or was on Mo or a silicide.", "In all 26 whole reactions that were checked against tabulated enthalpies (of metal halides, carbonyls and RuO₄), all four methods put the way from the gaseous precursor to the film too far uphill, by a mean 1.6 to 1.9 eV a molecule (47% to 57% of the mean size). Their spread doesn't show this error, and how it's shared among the steps is unknown.", "That check is of clean faces. Among spectators only two values were checked, water's binding among O on Ru and CO's barrier to burning among O on Rh (with 0.44 of a layer, against the measured 0.5), and the mean absolute error was 0.18 eV (20% of the mean size) in rev-vdW-DF2, 0.33 (37%) in r²SCAN+rVV10, 0.18 (21%) in optB88-vdW and 0.27 (30%) in RPBE. These are too few for a pass.", "A lower arrangement may exist. A fragment that is no step's reactant has seldom had such a start.", "Of 161 random states and tops on covered faces, a search twice as long from another seed found one lower by over 0.1 eV for 29 (18%), by 1.12 eV at most, and only a higher one for 25. It found one for 1 of the 2 that had none.", "In 14 random cases with no spin in the narrower cells, VASP's r²SCAN+rVV10 gave the saddles' heights over their two ends within 0.008 eV of this program's on average (1.0% of their mean size), and 0.04 eV at worst."], "outcome": "The top is a saddle that was converged on DFT's forces, with a negative curvature along its mode. DFT relaxations from its two sides gave the structures before and after it. Those could stop at 0.05 eV/Å, so either may be a shelf and no true minimum.", "top_above_the_reactants_eV": {"covered": {"r²SCAN+rVV10": 1.05, "optB88-vdW": 0.99, "RPBE": 1.02}, "clean": {"rev-vdW-DF2": 0.15, "r²SCAN+rVV10": 0.18, "optB88-vdW": 0.13, "RPBE": 0.11}}, "top_above_the_products_eV": {"covered": {"r²SCAN+rVV10": 0.73, "optB88-vdW": 0.63, "RPBE": 0.48}, "clean": {"rev-vdW-DF2": 0.26, "r²SCAN+rVV10": 0.29, "optB88-vdW": 0.25, "RPBE": 0.26}}, "reaction_energy_eV": {"covered": {"rev-vdW-DF2": 0.34, "r²SCAN+rVV10": 0.33, "optB88-vdW": 0.37, "RPBE": 0.54, "range": "0.21 eV, 53% of their mean size (0.04 eV without RPBE)", "signs": "agree"}, "clean": {"rev-vdW-DF2": -0.11, "r²SCAN+rVV10": -0.11, "optB88-vdW": -0.12, "RPBE": -0.15}}, "rise_of_the_top_from_the_clean_face_eV": {"r²SCAN+rVV10": 1.89, "optB88-vdW": 1.83, "RPBE": 1.9, "signs": "agree"}, "rates": {"about": "By transition-state theory, at kT/h over the highest in free energy of the top and the two sides, with no tunnelling, diffusion or count of equivalent paths. Where two fragments meet, a constant is per site, and is to be multiplied by both coverages. The adsorbate's atoms vibrate harmonically on a rigid slab, with imaginary modes and those under 50 cm⁻¹ raised to that, which understates the entropy of what is loosely bound. They leave out the layer's own vibrations and the entropy of its arrangements.", "°C": [200, 300, 400], "forward": {"rev-vdW-DF2_zero_point_change_to_the_top_eV": -0.01, "rev-vdW-DF2_prefactor_over_the_top_at_300_°C_per_s": "3.3e+12", "log10_rate_constant_per_s": {"rev-vdW-DF2": [2.6, 4.3, 5.6], "r²SCAN+rVV10": [1.4, 3.4, 4.7], "optB88-vdW": [2.1, 3.9, 5.2], "RPBE": [1.8, 3.7, 5.0], "range": [1.2, 0.9, 0.9], "range_without_RPBE": [1.2, 0.9, 0.9]}}, "backward": {"rev-vdW-DF2_zero_point_change_to_the_top_eV": -0.01, "rev-vdW-DF2_prefactor_over_the_top_at_300_°C_per_s": "3.7e+12", "log10_rate_constant_per_s": {"rev-vdW-DF2": [6.2, 7.3, 8.1], "r²SCAN+rVV10": [4.9, 6.3, 7.2], "optB88-vdW": [6.0, 7.2, 8.0], "RPBE": [7.6, 8.5, 9.1], "range": [2.7, 2.2, 1.9], "range_without_RPBE": [1.3, 1.0, 0.9]}}}, "in_rev-vdW-DF2": {"apart": {"MoI*": "Mo to 4 Mo; I to 2 Mo; Mo to a spectator's O", "Mo*": "Mo to 4 Mo; Mo to a spectator's O (×2)", "I*": "I to 4 Mo"}, "along_the_path": {"before": {"eV_against_the_top_on_the_structures_mesh": -0.12, "parting_Mo1–I2_Å": 3.05, "bonded": "Mo to 4 Mo; I to 3 Mo"}, "top": {"eV_against_the_top_on_the_structures_mesh": 0.0, "parting_Mo1–I2_Å": 3.91, "bonded": "Mo to 4 Mo; I to 2 Mo"}, "after": {"eV_against_the_top_on_the_structures_mesh": -0.24, "parting_Mo1–I2_Å": 5.02, "bonded": "Mo to 4 Mo; I to 3 Mo"}}, "at_the_top": {"bonds_to_the_slab_Å": {"Mo1–Mo(s)": [2.38, 2.49, 2.63, 2.76], "I2–Mo(s)": [2.79, 2.85]}, "bader_charge_e": -0.3, "bader_charges_e": {"Mo1": 0.04, "I2": -0.34}, "work_function_eV": {"the_layer_alone": 5.43, "with_it": 5.1}, "wavenumbers_cm-1": "33i 69 77 122 126 227", "to_the_nearest_spectators_Å": ["I2–O(l) 3.33", "Mo1–O(l) 3.42", "Mo1–O(l) 3.45"], "structure_Å": "Mo1 0.00 0.00 1.56; I2 1.31 -3.60 2.30; Mo(s) 1.10 1.47 -0.13; Mo(s) 1.95 -1.05 -0.08; Mo(s) -1.55 1.30 -0.13; Mo(s) -0.73 -1.31 -0.29; Mo(s) 2.88 -3.70 -0.07; Mo(s) 0.18 -3.83 -0.24; O(l) 4.32 -2.85 1.10; O(l) 2.48 2.31 1.08; O(l) 3.41 -0.28 1.11"}}, "doubts": ["Some of these results are doubtful; see the notes after them."], "notes_on_the_results": {"doubts": ["In rev-vdW-DF2 1 of 3 starts of MoI* on the clean face didn't stay as they were. The lowest of those became Mo* + I*, 0.14 eV below the given state, which may be short-lived."]}, "run_times": ["a search for a fragment's layers with the learned potential PET-MAD (89 atoms): 1,288 s on 16 vCPUs (AMD EPYC).", "anneals by molecular dynamics, and relaxations with a learned potential, and not DFT (73 atoms): 126 s on one shared H100.", "relaxations with a learned potential, and not DFT (73 atoms): 1 s on one shared H100.", "rev-vdW-DF2 relaxation of a slab in our DFT code, 5 runs (73 atoms): 36 to 61 s each on 16 vCPUs (AMD EPYC).", "rev-vdW-DF2 single point on a slab in our DFT code, with a search for lower electronic states, 3 runs (73 to 75 atoms): 18 to 337 s each on 16 vCPUs (AMD EPYC).", "a search for a fragment's poses with the learned potential PET-MAD (66 atoms): 122 s on 16 vCPUs (AMD EPYC).", "a search for a step's saddles with the learned potential PET-MAD, 2 runs (66 to 75 atoms): 303 to 520 s each on 16 vCPUs (AMD EPYC).", "a search for a fragment's poses among spectators with the learned potential PET-MAD (75 atoms): 149 s on 16 vCPUs (Intel Xeon).", "rev-vdW-DF2 search for a saddle and its ends in our DFT code, with the learned potential PET-MAD choosing the steps (75 atoms): 2,217 s on 16 vCPUs (AMD EPYC).", "r²SCAN+rVV10 single point on a slab in our DFT code, with a search for lower electronic states, 2 runs (73 to 75 atoms): 95 to 149 s each on 16 vCPUs (AMD EPYC).", "optB88-vdW single point on a slab in our DFT code, with a search for lower electronic states, 2 runs (73 to 75 atoms): 36 to 82 s each on 16 vCPUs (AMD EPYC, Intel Xeon).", "RPBE single point on a slab in our DFT code, with a search for lower electronic states, 2 runs (73 to 75 atoms): 32 to 33 s each on 16 vCPUs (AMD EPYC).", "rev-vdW-DF2 force constants of an adsorbate by finite differences in our DFT code (75 atoms): 140 s on 16 vCPUs (AMD EPYC)."]}